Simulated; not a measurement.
{"formula": "LaIn3", "space_group": "Pm-3m", "property": "sound speeds, the Debye temperature, and rough estimates of the thermal conductivity", "method": {"name": "Christoffel's equation for sound, starting from the crystal as relaxed in rVV10", "program": "VASP 6.6.1", "run_in": "rVV10", "by_quantity": ["Debye temperature, longitudinal speed of sound, transverse speed of sound: rVV10, from the elastic constants"], "in_general": "The elastic constants, from strained cells in the ground state's own method, give the speeds and the Debye temperature. Cahill's model gives the conductivity of a glass, and Slack's formula a rough one for the crystal, with no scattering calculated and the anharmonicity guessed from Poisson's ratio. In our test on 51 measured crystals, with r²SCAN's elastic constants, Slack's was typically off by a factor of 2.6, either way. The ground state's own program gives the stresses. Our own scripts fit the elastic constants to them, and apply the published formulas."}, "values": {"longitudinal_sound_speed_of_a_polycrystal_in_km/s": 3.42, "shear_sound_speed_of_a_polycrystal_in_km/s": 1.89, "Debye_mean_of_the_sound_speeds_in_km/s": 2.1, "highest_sound_speed_in_any_direction_in_km/s": 3.5, "lowest_sound_speed_in_any_direction_in_km/s": 1.74, "acoustic_impedance_of_a_polycrystal_in_MRayl": 24.4, "Debye_temperature_from_the_elastic_constants_in_K": 206, "least_lattice_thermal_conductivity_at_300_K_by_Cahill's_model_in_W/(m_K)": 0.42, "lattice_thermal_conductivity_at_300_K_by_Slack's_formula_in_W/(m_K)": null}, "structure": {"cell": {"a": 4.829}, "sites": [["La", "1a", 0, 0, 0], ["In", "3c", 0, 0.5, 0.5]], "relaxed_in": "rVV10", "starting_structure": "a calculated one from the Materials Project"}, "notes_on_the_results": {"notes": ["Sound, from the elastic constants by VASP's rVV10: in a polycrystal 3.42 km/s lengthwise and 1.89 in shear, from a bulk modulus of 49.3 GPa, a shear modulus of 25.4 GPa and a density of 7.13 g/cm³. Its acoustic impedance is 24.4 MRayl.", "The three waves' speeds in km/s are 3.31, 2.00 and 2.00 along a. Over all directions they range from 1.74 to 3.50.", "Debye temperature: 206 K, from a mean speed of 2.10 km/s, which is over the single crystal's directions and weights the slowest waves most.", "Cahill's model gives 0.42 W/(m K) at 300 K for the conductivity that its lattice would have as a glass, which is roughly the least that it could have.", "In rVV10 it is a metal, whose electrons carry and scatter heat, so Slack's estimate is left out."]}, "run_times": {"this_calculation": ["The learned potential PET-OMat, finite-difference Hessian to precondition DFT's relaxation, 2 runs (4 atoms): 1 s each on 4 vCPUs (Intel Xeon).", "VASP, rVV10 relaxation in a fixed cell for the elastic constants, 2 runs (4 atoms, 15×15×15 k-mesh, 1 step): 4.5 to 4.8 min each on 16 vCPUs (AMD EPYC).", "Together these used 2.5 vCPU-hours."]}}